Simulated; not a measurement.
{"formula": "Ba4AgCuO6", "space_group": "Cmcm", "property": "electronic permittivity and Born charges", "method": {"name": "HSE06 perturbation theory, with the ions held, on the structure from r²SCAN", "program": "dft", "known_error": "In our tests of HSE06 on 19 crystals without moments, the electronic permittivity was typically 2% from the measured one, and at worst 35% too low."}, "notes": ["The indices and the reflectance, at normal incidence, hold well below the gap and above the vibrations, and the polarisability is by Clausius and Mossotti's relation. A single permittivity is a mean over directions, and the single index and the reflectance follow from the mean electronic permittivity. The principal indices are listed lowest first, and the birefringence is their spread.", "Tensors have x along a and y in the plane of a and b, and a Born tensor is that of the atom at its site's listed position, with a row for each direction of the field. An element's sites are numbered in the structure's order.", "The structure's stability wasn't tested in HSE06.", "The remaining notes are on the crystal's structure and ground state.", "The gap in r²SCAN is typically 20 to 30% too narrow, by our tests."], "caution": "Some of these results are doubtful; see the notes after them.", "structure": {"cell": {"a": 13.126, "b": 5.708, "c": 11.317}, "sites": [["Ag", "4c", 0, 0.4267, 0.25], ["Ba", "8e", 0.3529, 0, 0], ["Ba", "8g", 0.1434, 0.9415, 0.25], ["Cu", "4a", 0, 0, 0], ["O", "8e", 0.1445, 0, 0], ["O", "8f", 0, 0.2509, 0.6015], ["O", "8g", 0.1599, 0.4194, 0.25]], "relaxed_in": "r²SCAN", "starting_structure": "a guess, made by putting other elements into another crystal's structure, and relaxing or resizing it with learned potentials"}, "values": {"electronic_permittivity": 4.73, "refractive_index": 2.18, "principal_refractive_indices": [2.136, 2.194, 2.196], "birefringence": 0.06, "reflectance_below_the_gap": 0.137, "electronic_polarisability_Å3_per_formula_unit": 28.1, "electronic_permittivity_tensor": [[4.82, 0, 0], [0, 4.81, 0], [0, 0, 4.56]], "born_charges_e": [{"site": "Ag", "mean": 0.65, "tensor": [[1.37, 0, 0], [0, 0.27, 0], [0, 0, 0.31]]}, {"site": "Ba1", "mean": 2.79, "tensor": [[2.86, 0, 0], [0, 2.86, 0.8], [0, -0.09, 2.65]]}, {"site": "Ba2", "mean": 2.72, "tensor": [[2.8, 0.16, 0], [-0.02, 2.62, 0], [0, 0, 2.73]]}, {"site": "Cu", "mean": 1.5, "tensor": [[1.93, 0, 0], [0, 1.45, -0.69], [0, -0.94, 1.13]]}, {"site": "O1", "mean": -2.1, "tensor": [[-2.95, 0, 0], [0, -1.64, -0.45], [0, -0.23, -1.7]]}, {"site": "O2", "mean": -2.08, "tensor": [[-1.44, 0, 0], [0, -2.51, 0.03], [0, -0.57, -2.29]]}, {"site": "O3", "mean": -2.41, "tensor": [[-2.92, -0.13, 0], [0.17, -2.19, 0], [0, 0, -2.11]]}]}, "ground_state": {"method": "r²SCAN", "program": "dft", "energy_above_hull_meV_per_atom": 0, "magnetic_order": "none"}, "notes_on_the_results": {"notes": ["Where the gap without exact exchange is narrow or closed, as it is here, HSE06's electronic permittivity can be far off."]}, "run_times": {"this_property": ["HSE06 single point (24 atoms, 12 k-points): 29 s on 16 vCPUs (Intel Xeon).", "HSE06 DFPT permittivity and Born charges with their ground state (24 atoms, 12 k-points, further k-points of its own for the field's response): 2.4 min on 32 vCPUs (Intel Xeon).", "Together these used 83 vCPU-minutes."]}}